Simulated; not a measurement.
{"formula": "Fr2Be3S4", "space_group": "Ibam", "property": "relaxed structure and formation energy", "method": {"name": "r²SCAN", "program": "dft", "known_error": "On compounds other than oxides and halides in our tests, it missed measured formation enthalpies by 0.06 eV per atom and volumes by 1.6% on average."}, "notes": ["A learned potential took the relaxation's first steps, and DFT finished it. No distortion of lower symmetry was looked for, except any that an order of spins or orbitals brings, so the crystal may be unstable against one.", "The values with spin–orbit coupling rest on a further run, with no atom moved. All the others leave it out.", "The hull is built from a list of measured and predicted phases of these elements, in the same method. Most of those were relaxed by a learned potential and then loosely by DFT, which in a few left the potential's cell as it was.", "A label such as Be1 counts that element's sites, in the structure's order.", "Our list of phases has no other structure of this formula, so none was compared.", "Nearly all the compounds of Fr from which the hull is built are copies of like elements' compounds, so a missing competing phase is likelier than usual.", "Francium has no stable isotope, so this crystal is radioactive.", "The gap in r²SCAN is typically 20 to 30% too narrow, by our tests."], "values": {"formation_energy_eV_per_atom": -1.233, "energy_above_hull_meV_per_atom": 0, "band_gap_eV": 3.4, "gap_is_direct": false, "least_direct_gap_eV": 3.48, "density_g_per_cm3": 4.91, "volume_Å3_per_atom": 22.59, "magnetic_order": "none", "formation_energy_with_spin_orbit_eV_per_atom": -1.235, "band_gap_with_spin_orbit_eV": 3.33, "least_direct_gap_with_spin_orbit_eV": 3.49, "dimensions_of_bonding": 3, "is_polar": false, "nearest_neighbours_Å": {"Be–S": 2.15, "Fr–S": 3.55}, "neighbours": {"Fr": "8 S at 3.55 to 3.70 Å and 1 Fr at 3.69 Å [distorted FrS₈ cube]", "Be1": "4 S at 2.17 Å [BeS₄ tetrahedron, angles 98 to 119°]", "Be2": "4 S (2 at 2.15 and 2 at 2.16 Å) [BeS₄ tetrahedron, angles 99 to 120°]", "S": "3 Be (1 at 2.15, 1 at 2.16 and 1 at 2.17 Å) and 4 Fr at 3.55 to 3.70 Å"}, "shortest_distances_of_other_pairs_Å": {"Be–Be": 2.72, "Fr–Be": 3.94}, "lowest_mixture_of_other_formulas": [{"formula": "Fr2BeS2", "space_group": "Ibam", "share_of_atoms": 0.556, "formation_energy_eV_per_atom": -1.226, "structure_is_by_analogy": true}, {"formula": "BeS", "space_group": "F-43m", "share_of_atoms": 0.444, "formation_energy_eV_per_atom": -1.222, "structure_is_from": "the Materials Project"}], "energy_above_that_mixture_meV_per_atom": -9}, "structure": {"cell": {"a": 5.408, "b": 10.66, "c": 14.108}, "sites": [["Fr", "8j", 0.2398, 0.3772, 0], ["Be", "4a", 0, 0, 0.25], ["Be", "8g", 0, 0.2646, 0.25], ["S", "16k", 0.2228, 0.1336, 0.1715]], "relaxed_in": "r²SCAN", "before_relaxation": {"source": "a guess, made by putting other elements into another crystal's structure, with its cell estimated from like compounds, by learned potentials and a fit to DFT's volumes", "space_group": "Ibam", "cell": {"a": 5.392, "b": 10.637, "c": 13.97}, "sites": [["Fr", "8j", 0.2379, 0.3775, 0], ["Be", "4a", 0, 0, 0.25], ["Be", "8g", 0, 0.2642, 0.25], ["S", "16k", 0.2241, 0.133, 0.1695]]}}, "notes_on_the_results": {"notes": ["Through its 4 S, Be1 shares edges with 2 Be, and corners with 4 Be (Be–S–Be 117°). Through its 4 S, Be2 shares edges with 3 Be, and corners with 2 Be (Be–S–Be 117°). That count leaves out Fr.", "The formation energy is relative to bcc Fr (a calculated form, as the solid has never been made), hcp Be and orthorhombic S₈.", "The relaxed crystal is itself among the listed phases, one built by analogy with a form of Cs₂Zn₃S₄.", "No moments survive from a start with parallel spins.", "The band gap is indirect, from Γ to the zone-boundary point k = (0, 0, 1). The least direct gap lies at the zone-boundary point k = (0, 0, 1). Here k is in the reciprocal axes of the conventional cell."]}, "run_times": {"relaxation_and_ground_state": ["The learned potential PET-MAD, first guess at the structure, which DFT may not use (18 atoms): 8 s on 4 vCPUs (AMD EPYC).", "r²SCAN single point, 2 runs (18 atoms): 19 s (24 k-points) and 1.7 min (45 k-points, spin-polarised) on 4 vCPUs (Intel Xeon).", "r²SCAN single point (18 atoms, 135 k-points): 13 s on 16 vCPUs (Intel Xeon).", "r²SCAN relaxation (18 atoms, 45 k-points, 4 steps): 20 s on 16 vCPUs (Intel Xeon).", "r²SCAN single point with band energies, 2 runs (18 atoms, 45 k-points): 11 s (bands at 24 k-points) and 17 s (bands at 58 k-points) on 16 vCPUs (Intel Xeon).", "r²SCAN+SOC single point with band energies (18 atoms, 24 k-points, bands at 10 k-points): 56 s on 16 vCPUs (Intel Xeon).", "Together these used 40 vCPU-minutes."]}}